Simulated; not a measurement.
{"material": "amorphous Y₀.₈B₀.₂O₁.₀₉N₀.₂₇ on GaN", "family": "amorphous insulators on GaN and silicon carbide", "design": {"channel": "GaN", "host": "Y", "guest": "B", "share": 0.2, "nitrogen": 0.2}, "what": "one cell of amorphous Y₀.₈B₀.₂O₁.₀₉N₀.₂₇", "formula": "Y35B9N12O48", "method": "Quenched from the melt with the learned potential PET-MAD, which also gave the vibrations, and relaxed with its cell in r²SCAN (our DFT code). The gap with vibrations is from one snapshot, so its difference from the gap at rest is noisy. A gap is at Γ. It passes over one filled level for every 20 anions, and up to as many empty ones that are spread over fewer than ten atoms. The optical permittivity is from r²SCAN in VASP.", "check_against_measurements": {"summary": "Barriers for holes were compared with 18 photoemission values from three groups, mostly of simple oxides on GaN. A change of insulator within one group's values was 0.63 eV off, against 1.03 eV for predicting no change, but among the metal oxides alone it was hardly better than predicting no change. Barriers for electrons failed the same check (1.6 eV off, no better than no change), and oxynitrides, the interface's own dipole and the other properties are unchecked.", "properties": {"barrier for holes": {"bar": "missed, with an error in a change of 0.63 eV, where 0.5 was allowed and predicting no change gives 1.03", "least_change_taken_as_resolved": "0.65 eV"}}, "failed": {"barrier for electrons": "an error in a change of 1.63 eV, against a bar of 0.50 and 1.60 for predicting no change"}}, "known_limit": "Against 12 measured cases on GaN and SiC, ten of this method's conduction edges were within about 0.8 eV, as often high as low. MgO's was about 3 eV too low, and that of an oxide of Al and Ti 1.5 eV too high. So a change in the barrier for electrons between insulators was no better than predicting none.", "caveats": ["By our own rule, a cell is partly crystallised if its cations' strongest Bragg peak is over half a perfect crystal's. Glassy ones have 0.15 to 0.4 of it, and some lie between.", "The hybrid's gaps of these glasses can miss those of real films by about 2 eV either way. Silica's is 9.9 eV against a measured 8.9 (Afanas'ev and Stesmans, 2000), and MgO's barriers on GaN are 2.3 eV for holes and 0.1 for electrons, against a measured 1.2 and 2.8 (Supardan and colleagues, 2019)."], "quench_ps": 13.8, "partly_crystallised": false, "density_g_cm3": 4.491, "optical_permittivity_zz": 3.77, "gap_ev": {"r2scan": 3.083, "hse06": 3.92, "dielectric_dependent_pbe0": 4.77, "dielectric_dependent_pbe0_with_vibrations": 4.498}, "cations": {"B": {"anions_around": 2.556, "median_bond_angstrom": 1.386}, "Y": {"anions_around": 6.229, "median_bond_angstrom": 2.322}}, "largest_force_left_ev_angstrom": 0.061, "structure_from_learned_potential": {"lattice_angstrom": [[11.554, 0.0, 0.0], [0.0, 11.554, 0.0], [0.0, 0.0, 11.554]], "sites_fractional": [["O", 0.3122, 0.623, 0.2624], ["O", 0.5465, 0.0855, 0.3703], ["O", 0.157, 0.875, 0.6453], ["Y", 0.0899, 0.3223, 0.2588], ["O", 0.8007, 0.0569, 0.1879], ["O", 0.7208, 0.3932, 0.026], ["Y", 0.5763, 0.5533, 0.9124], ["Y", 0.9534, 0.8365, 0.4733], ["Y", 0.2001, 0.7701, 0.2988], ["O", 0.8217, 0.9373, 0.8359], ["Y", 0.7439, 0.7798, 0.8944], ["O", 0.8916, 0.8405, 0.6462], ["N", 0.2753, 0.8149, 0.9925], ["Y", 0.8428, 0.3392, 0.4512], ["Y", 0.0104, 0.8813, 0.7791], ["O", 0.4932, 0.6231, 0.0848], ["Y", 0.2086, 0.0153, 0.0376], ["Y", 0.5836, 0.5147, 0.549], ["O", 0.536, 0.3606, 0.9327], ["O", 0.7466, 0.1924, 0.5403], ["B", 0.2569, 0.2177, 0.4388], ["Y", 0.9282, 0.611, 0.3087], ["Y", 0.3511, 0.4886, 0.1347], ["O", 0.1382, 0.9011, 0.1766], ["N", 0.4611, 0.1618, 0.7722], ["N", 0.5541, 0.741, 0.8672], ["Y", 0.8886, 0.518, 0.0241], ["O", 0.4364, 0.311, 0.1654], ["O", 0.6355, 0.208, 0.0292], ["N", 0.9177, 0.1709, 0.9637], ["B", 0.2586, 0.8163, 0.6681], ["O", 0.98, 0.3154, 0.5872], ["O", 0.7433, 0.1574, 0.7861], ["O", 0.509, 0.5418, 0.7177], ["Y", 0.8048, 0.255, 0.148], ["O", 0.2441, 0.1896, 0.9423], ["B", 0.5105, 0.0685, 0.7231], ["N", 0.3521, 0.8743, 0.3721], ["O", 0.0905, 0.9765, 0.4175], ["B", 0.2708, 0.7031, 0.977], ["N", 0.5586, 0.4972, 0.3348], ["O", 0.1928, 0.3946, 0.118], ["O", 0.9669, 0.0889, 0.701], ["Y", 0.7377, 0.0891, 0.3771], ["Y", 0.6312, 0.2539, 0.6752], ["B", 0.6821, 0.7749, 0.4416], ["B", 0.6597, 0.5088, 0.2806], ["O", 0.7767, 0.511, 0.4827], ["O", 0.7041, 0.2751, 0.311], ["O", 0.2667, 0.5912, 0.9631], ["Y", 0.0026, 0.0239, 0.251], ["O", 0.0117, 0.6165, 0.1434], ["Y", 0.4809, 0.6928, 0.2951], ["Y", 0.7393, 0.8669, 0.1853], ["N", 0.9907, 0.4299, 0.8719], ["N", 0.0315, 0.9701, 0.9619], ["O", 0.027, 0.574, 0.6494], ["Y", 0.9041, 0.2623, 0.7703], ["O", 0.9945, 0.4455, 0.3771], ["O", 0.7564, 0.5284, 0.23], ["O", 0.3599, 0.8697, 0.6244], ["O", 0.6579, 0.9127, 0.0138], ["Y", 0.7418, 0.0654, 0.9479], ["B", 0.6317, 0.3235, 0.9942], ["O", 0.4959, 0.3344, 0.5469], ["O", 0.7333, 0.6371, 0.6314], ["O", 0.107, 0.1516, 0.1508], ["Y", 0.0101, 0.7852, 0.065], ["O", 0.9466, 0.2007, 0.3477], ["B", 0.7744, 0.6254, 0.5212], ["Y", 0.1371, 0.5667, 0.8017], ["O", 0.6818, 0.8896, 0.3972], ["Y", 0.4242, 0.2044, 0.9902], ["O", 0.0679, 0.6958, 0.4066], ["O", 0.5392, 0.8485, 0.206], ["O", 0.2705, 0.7144, 0.725], ["Y", 0.7898, 0.0066, 0.6594], ["Y", 0.0926, 0.2971, 0.9949], ["O", 0.9506, 0.3638, 0.1285], ["N", 0.2245, 0.1749, 0.5528], ["Y", 0.8628, 0.539, 0.7351], ["O", 0.7617, 0.5867, 0.888], ["Y", 0.4212, 0.0091, 0.254], ["O", 0.0075, 0.7147, 0.8782], ["O", 0.2246, 0.3294, 0.4054], ["O", 0.3202, 0.1465, 0.3652], ["O", 0.8737, 0.01, 0.4805], ["O", 0.822, 0.7482, 0.063], ["Y", 0.1067, 0.4514, 0.5376], ["Y", 0.5095, 0.2881, 0.3375], ["Y", 0.4803, 0.826, 0.0211], ["Y", 0.4721, 0.7239, 0.705], ["O", 0.227, 0.4311, 0.6891], ["B", 0.9768, 0.0713, 0.9618], ["Y", 0.3374, 0.2864, 0.664], ["O", 0.9206, 0.8457, 0.2566], ["N", 0.5703, 0.7285, 0.4844], ["O", 0.4022, 0.0287, 0.0664], ["Y", 0.2516, 0.9847, 0.5019], ["Y", 0.5146, 0.9172, 0.4926], ["O", 0.7615, 0.3839, 0.6999], ["Y", 0.0189, 0.1344, 0.5293], ["N", 0.7915, 0.7147, 0.4376], ["N", 0.5788, 0.9981, 0.6614]]}, "structure_after_r2scan": {"lattice_angstrom": [[11.262, 0.119, 0.373], [0.119, 11.026, 0.191], [0.373, 0.191, 12.359]], "sites_fractional": [["O", 0.3172, 0.6196, 0.2732], ["O", 0.5437, 0.0829, 0.3961], ["O", 0.1268, 0.8733, 0.6127], ["Y", 0.1151, 0.3019, 0.2533], ["O", 0.8255, 0.0439, 0.2179], ["O", 0.7242, 0.3958, 0.0582], ["Y", 0.5574, 0.5861, 0.9096], ["Y", 0.9649, 0.7923, 0.5156], ["Y", 0.1948, 0.7684, 0.3021], ["O", 0.8247, 0.9485, 0.837], ["Y", 0.7681, 0.7862, 0.9232], ["O", 0.8756, 0.8048, 0.6787], ["N", 0.3264, 0.8548, 0.9262], ["Y", 0.8492, 0.3435, 0.4186], ["Y", 0.0104, 0.8835, 0.7812], ["O", 0.4708, 0.6505, 0.0733], ["Y", 0.2188, 0.0104, 0.0211], ["Y", 0.5213, 0.5616, 0.585], ["O", 0.5168, 0.4025, 0.0107], ["O", 0.7605, 0.1936, 0.5304], ["B", 0.2398, 0.2161, 0.4305], ["Y", 0.9406, 0.6141, 0.2905], ["Y", 0.3887, 0.4933, 0.1584], ["O", 0.1642, 0.8728, 0.1519], ["N", 0.4815, 0.1807, 0.717], ["N", 0.5775, 0.7826, 0.8847], ["Y", 0.8875, 0.5166, 0.0192], ["O", 0.4456, 0.2461, 0.2206], ["O", 0.6216, 0.2167, 0.0335], ["N", 0.9036, 0.1645, 0.9645], ["B", 0.2289, 0.8221, 0.6541], ["O", 0.9755, 0.3243, 0.5687], ["O", 0.7398, 0.1663, 0.7628], ["O", 0.4697, 0.6121, 0.749], ["Y", 0.8149, 0.2351, 0.1457], ["O", 0.2561, 0.1893, 0.941], ["B", 0.5207, 0.0714, 0.6892], ["N", 0.3617, 0.8698, 0.3662], ["O", 0.0915, 0.9202, 0.3974], ["B", 0.2685, 0.752, 0.9393], ["N", 0.5494, 0.4921, 0.2763], ["O", 0.2488, 0.3647, 0.1101], ["O", 0.9717, 0.0824, 0.6993], ["Y", 0.753, 0.0704, 0.3915], ["Y", 0.6564, 0.293, 0.65], ["B", 0.6943, 0.75, 0.4316], ["B", 0.666, 0.497, 0.2637], ["O", 0.7134, 0.4673, 0.4993], ["O", 0.7178, 0.2597, 0.3109], ["O", 0.207, 0.6562, 0.9552], ["Y", 0.0211, 0.0046, 0.2497], ["O", 0.0251, 0.5878, 0.1313], ["Y", 0.4826, 0.7074, 0.2982], ["Y", 0.7538, 0.8649, 0.1875], ["N", 0.0096, 0.4231, 0.8734], ["N", 0.0362, 0.9595, 0.9564], ["O", 0.0198, 0.592, 0.6433], ["Y", 0.9183, 0.2767, 0.7669], ["O", 0.007, 0.4369, 0.3578], ["O", 0.7797, 0.5037, 0.2575], ["O", 0.3393, 0.8573, 0.6069], ["O", 0.6868, 0.9314, 0.0326], ["Y", 0.7219, 0.0874, 0.9233], ["B", 0.6231, 0.342, 0.0332], ["O", 0.4871, 0.3676, 0.5441], ["O", 0.7025, 0.6149, 0.6264], ["O", 0.113, 0.1382, 0.1394], ["Y", 0.0306, 0.7626, 0.0582], ["O", 0.9664, 0.1797, 0.3528], ["B", 0.7448, 0.5841, 0.5229], ["Y", 0.132, 0.5643, 0.7843], ["O", 0.7007, 0.8693, 0.3853], ["Y", 0.3988, 0.2327, 0.0465], ["O", 0.0761, 0.6587, 0.4142], ["O", 0.5528, 0.8633, 0.2086], ["O", 0.2194, 0.7519, 0.7446], ["Y", 0.7818, 0.9941, 0.6691], ["Y", 0.0997, 0.2968, 0.9976], ["O", 0.9656, 0.347, 0.1295], ["N", 0.2212, 0.1679, 0.54], ["Y", 0.8482, 0.5891, 0.7386], ["O", 0.7497, 0.5855, 0.8989], ["Y", 0.4282, 0.036, 0.2589], ["O", 0.9717, 0.707, 0.8784], ["O", 0.2349, 0.3389, 0.4029], ["O", 0.2517, 0.1336, 0.3448], ["O", 0.877, 0.9787, 0.5053], ["O", 0.8269, 0.7196, 0.0802], ["Y", 0.1024, 0.4746, 0.5143], ["Y", 0.5302, 0.295, 0.3627], ["Y", 0.4946, 0.8503, 0.0377], ["Y", 0.4468, 0.8127, 0.7673], ["O", 0.2312, 0.4524, 0.656], ["B", 0.9683, 0.0601, 0.9604], ["Y", 0.3317, 0.2853, 0.6368], ["O", 0.9478, 0.814, 0.2369], ["N", 0.5717, 0.7105, 0.4608], ["O", 0.4001, 0.0353, 0.0847], ["Y", 0.2395, 0.9741, 0.4778], ["Y", 0.5127, 0.9032, 0.4895], ["O", 0.7806, 0.403, 0.7288], ["Y", 0.0086, 0.134, 0.5334], ["N", 0.7999, 0.676, 0.4488], ["N", 0.5682, 0.9624, 0.6585]]}, "run_times": ["r²SCAN and HSE06 on the channel's crystal in our DFT code (4 atoms): 11 s on 16 vCPUs (Intel Xeon).", "melt, quench and vibrations of the glass with PET-MAD, 6 runs (104 atoms): 889 to 1,071 s each on 4 vCPUs (Intel Xeon).", "r²SCAN relaxation of the glass in our DFT code, 6 runs (104 atoms): 426 to 1,480 s each on 16 vCPUs (Intel Xeon).", "levels of the glass in our DFT code, once with HSE06 and twice with dielectric-dependent PBE0, 6 runs (104 atoms): 268 to 472 s each on 16 vCPUs (Intel Xeon).", "melt and quench of the insulator on the channel with PET-MAD, 10 runs (285 atoms): 493 to 1,374 s each on 16 vCPUs (AMD EPYC, Intel Xeon).", "r²SCAN relaxation of the stack in our DFT code, 10 runs (375 atoms): 441 to 1,314 s each on 16 vCPUs (Intel Xeon)."]}